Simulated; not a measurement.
{"formula": "Y7Ru2Te2", "space_group": "Imm2", "property": "Mössbauer parameters", "of": {"nucleus": "99Ru"}, "method": {"name": "r²SCAN", "program": "dft", "known_error": "In our tests its isomer shifts missed 11 measured ones by 0.06 mm/s on average, of a range of 1.9."}, "notes": ["The parameters are for atoms at rest. Velocities are for the γ ray of 89.4 keV. The coupling is eQVzz, for the excited level's tabulated quadrupole moment Q of +231 mb (Stone, IAEA, INDC(NDS)-0833, 2021).", "The hyperfine field rests on the calculated magnetic order, leaves out its orbital and dipolar parts, which can be as large, and isn't given as a value. In our tests on two oxides, with parallel spins, it was 0.9 and 2.9 times the measured one.", "The isomer shift is against Ru metal, from the density at the nucleus by a straight line that is fitted to the measured shifts of 11 sites. Four of those are complex ions, which we calculated in salts of our own choice. We haven't compared this nucleus's calculated couplings with measured ones.", "Spin–orbit coupling is left out, which can move the gradients at and beside Te. In our tests it moved some heavy elements' by next to nothing, and Bi's in Bi₂Se₃ by over half.", "The gradients are those of the magnetic state, whose order, uneven filling of the orbitals or slight distortion can give a site a gradient or an asymmetry that the structure's symmetry forbids.", "Where the asymmetry is near 1, the signs and Vzz's axis say little.", "The remaining notes are on the crystal's structure and ground state.", "r²SCAN can give a metal moments that are too large, or that the real one lacks, and can choose the wrong order."], "values": {"sites": {"Ru": {"isomer_shift_mm_per_s": 0.16, "quadrupole_coupling_mm_per_s": 0.57, "Vzz_1e21_V_per_m2": 7.39, "asymmetry": 0.99, "contact_hyperfine_field_T": null}}}, "structure": {"cell": {"a": 3.98, "b": 15.972, "c": 9.331}, "sites": [["Y", "2a", 0, 0, 0], ["Y", "4d", 0, 0.1334, 0.4117], ["Y", "4d", 0, 0.3155, 0.621], ["Y", "4d", 0, 0.3493, 0.2565], ["Ru", "4d", 0, 0.2407, 0.9274], ["Te", "2a", 0, 0, 0.6627], ["Te", "2b", 0, 0.5, 0.7593]], "relaxed_in": "r²SCAN", "starting_structure": "a calculated one from the Open Quantum Materials Database"}, "ground_state": {"method": "r²SCAN", "program": "dft", "energy_above_hull_meV_per_atom": 2, "magnetic_order": "ferromagnetic"}, "notes_on_the_results": {"notes": ["At Ru the asymmetry is so near 1 that the quadrupole coupling and Vzz have no sign.", "At Ru the calculation gives a contact hyperfine field of +0.6 T, counted as positive along the crystal's net spin moment.", "By Löwdin's projections, Ru's d orbitals hold 7.59 electrons, and dxy + dx²−y² − (dxz + dyz)/2 − dz² is +0.03, with z along the axis of Vzz. These counts move charge from anions to cations, so they compare only between sites with like neighbours, and to about 0.03 electron. A positive imbalance makes Vzz more positive, but uneven p orbitals, which aren't counted, often outweigh it."]}, "run_times": {"this_property": ["r²SCAN single point with electric field gradients, 2 runs (11 atoms, spin-polarised): 84 s (320 k-points) and 2.6 min (640 k-points) on 16 vCPUs (AMD EPYC).", "r²SCAN single point (11 atoms, 640 k-points, spin-polarised): 3.0 min on 16 vCPUs (AMD EPYC).", "Together these used 1.9 vCPU-hours."]}}